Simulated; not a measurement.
{"material": "W(110) on PtSi(210) (MnP structure)", "family": "metal films on silicides and a germanide", "design": {"metal": "W(110)", "substrate": "PtSi(210)"}, "interface": "W(110) on PtSi(210) (MnP structure)", "metal_structure": "bcc", "model": "A clean film on a clean face, at 0 K. It is strained to a common cell with at least six of its atoms to a layer, and never to a smaller one or a multiple of that, even where the two lattices match, so it usually meets the face at many different sites. The work of adhesion is the work to part them, or twice the metal's surface energy if that is less. The contact angle follows from it by the Young–Dupré equation.", "method": "r²SCAN+rVV10 with PAW at 450 eV, in the DFT code. The learned potential PET-MAD searched for the face's reconstruction and the film's placing, and DFT relaxed the lowest that it found, with the ceramic's lower half held and the film's outer layers rigid. There is no dipole correction. Each material's crystal and surface energy, and an insulator's band edges, were calculated once beforehand, and aren't among this design's timed runs.", "check_against_measurements": {"summary": "No measurement of wetting was found for these crystals, so the values are unchecked. On insulating oxides and halides, the same method's changes were 0.73 J/m² off, against 0.84 for predicting none.", "properties": {}}, "work_of_adhesion_J_per_m2": 3.74, "work_to_part_J_per_m2": 3.74, "work_to_part_before_sides_relax_J_per_m2": 4.5, "work_to_part_by_PET_MAD_J_per_m2": 3.01, "given_back_as_sides_relax_J_per_m2": {"film": 0.1, "ceramic": 0.67}, "contact_angle_degrees": 93, "metal_surface_energy_J_per_m2": 3.91, "ceramic_surface_energy_mean_of_both_faces_J_per_m2": 1.63, "first_layer_above_highest_ceramic_atom_angstrom": 1.89, "first_layer_to_nearest_ceramic_atom": {"W–Si": {"least_angstrom": 2.46, "mean_angstrom": 2.79, "film_atoms": 16, "film_atoms_near_the_least": 11, "near_means_within_angstrom": 0.35}, "W–Pt": {"least_angstrom": 2.58, "mean_angstrom": 2.83, "film_atoms": 16, "film_atoms_near_the_least": 12, "near_means_within_angstrom": 0.35}}, "in_the_top_angstrom_of_a_cell_of_the_bare_face": "2 Si and 2 Pt", "area_angstrom2": 108.2, "film_principal_strains": [-0.0052, -0.0376], "angle_as_laid_between_film_shortest_in_plane_bond_and_face_shortest_repeat_degrees": 12.4, "k_mesh": [3, 3, 1], "crystals": ["PtSi is indexed in Pnma, with a = 5.602 Å, b = 3.598 Å, c = 5.934 Å, as DFT relaxed it. It started from the Crystallography Open Database's entry 2106969, which PET-MAD relaxed first."], "structure_relaxed_by_PET_MAD": {"cell_angstrom": [[-9.12, 5.934, 0.0], [-9.12, -5.934, 0.0], [0.0, 0.0, 27.875]], "elements": ["Si", "Si", "Si", "Si", "Pt", "Pt", "Pt", "Pt", "Pt", "Pt", "Pt", "Pt", "Si", "Si", "Si", "Si", "Si", "Si", "Si", "Si", "Pt", "Pt", "Pt", "Pt", "Pt", "Pt", "Pt", "Pt", "Si", "Si", "Si", "Si", "Si", "Si", "Si", "Si", "Pt", "Pt", "Pt", "Pt", "Pt", "Pt", "Pt", "Pt", "Si", "Si", "Si", "Si", "Si", "Si", "Si", "Si", "Pt", "Pt", "Pt", "Pt", "Pt", "Pt", "Pt", "Pt", "Si", "Si", "Si", "Si", "W", "W", "W", "W", "W", "W", "W", "W", "W", "W", "W", "W", "W", "W", "W", "W", "W", "W", "W", "W", "W", "W", "W", "W", "W", "W", "W", "W", "W", "W", "W", "W", "W", "W", "W", "W", "W", "W", "W", "W", "W", "W", "W", "W", "W", "W", "W", "W", "W", "W", "W", "W", "W", "W", "W", "W", "W", "W", "W", "W", "W", "W", "W", "W"], "positions_angstrom": [[-10.449, -2.23, 5.5], [-10.449, 3.705, 5.5], [-15.008, -0.741, 5.501], [-5.888, -0.741, 5.501], [-12.626, -1.153, 5.881], [-3.506, -1.153, 5.881], [-8.067, 4.117, 5.883], [-8.067, -1.817, 5.883], [-4.966, 1.045, 6.846], [-14.086, 1.045, 6.846], [-9.526, -4.015, 6.846], [-9.526, 1.92, 6.846], [-2.42, 0.64, 6.981], [-11.54, 0.64, 6.981], [-6.98, 2.326, 6.982], [-6.98, -3.608, 6.982], [-8.96, 5.568, 7.447], [-8.96, -0.367, 7.447], [-13.519, -2.604, 7.444], [-4.399, -2.604, 7.444], [-15.451, -1.231, 8.015], [-6.331, -1.231, 8.015], [-10.893, -1.738, 8.015], [-10.893, 4.196, 8.015], [-7.828, 1.145, 8.986], [-7.828, -4.789, 8.986], [-3.268, 1.822, 8.986], [-12.389, 1.822, 8.986], [-5.278, 0.489, 9.333], [-14.399, 0.489, 9.333], [-9.838, -3.456, 9.333], [-9.838, 2.478, 9.333], [-7.264, 3.449, 9.778], [-7.169, -2.522, 9.803], [-11.78, -0.505, 9.794], [-2.615, -0.427, 9.797], [-9.157, -1.209, 10.166], [-9.252, 4.741, 10.261], [-13.794, -1.774, 10.171], [-4.588, -1.714, 10.178], [-10.636, -4.764, 11.242], [-10.657, 1.124, 11.075], [-6.159, 1.87, 11.116], [-15.138, 1.792, 11.185], [-8.076, 0.477, 11.622], [-17.171, 0.379, 11.574], [-12.697, -3.479, 11.585], [-12.597, 2.547, 11.442], [-14.47, -0.452, 12.161], [-5.108, -0.793, 12.419], [-9.933, -2.512, 12.134], [-10.164, 3.463, 12.092], [-12.081, -1.232, 12.305], [-3.092, -1.955, 13.367], [-7.29, 4.752, 13.273], [-7.305, -1.756, 12.248], [-4.7, 1.364, 13.377], [-13.189, 1.234, 13.342], [-9.254, 1.669, 13.339], [-8.805, -4.228, 13.413], [-2.389, 0.389, 13.455], [-10.401, -0.404, 13.69], [-6.934, 2.45, 13.427], [-6.162, -3.335, 13.657], [-14.334, 0.543, 15.664], [-12.04, -0.91, 15.553], [-11.346, 1.69, 15.501], [-9.692, -2.344, 15.53], [-9.06, 0.194, 15.69], [-8.471, 2.824, 15.612], [-7.439, -3.876, 15.716], [-6.804, -1.314, 15.574], [-6.236, 1.271, 15.669], [-14.8, -2.059, 15.54], [-4.535, -2.788, 15.583], [-3.977, -0.216, 15.579], [-12.495, -3.521, 15.575], [-1.633, -1.636, 15.601], [-10.254, -4.974, 15.624], [-17.111, -0.512, 15.668], [-15.666, 0.006, 17.899], [-13.382, -1.477, 17.843], [-12.811, 1.119, 17.827], [-11.1, -2.944, 17.838], [-10.544, -0.356, 17.85], [-9.959, 2.238, 17.855], [-8.84, -4.428, 17.918], [-8.251, -1.843, 17.862], [-7.678, 0.752, 17.896], [-7.092, 3.349, 17.871], [-5.961, -3.32, 17.897], [-5.39, -0.744, 17.853], [-4.813, 1.863, 17.86], [-3.103, -2.229, 17.836], [-2.56, 0.377, 17.86], [-0.272, -1.1, 17.879], [-14.238, 0.567, 20.139], [-11.958, -0.917, 20.139], [-11.388, 1.679, 20.139], [-9.678, -2.4, 20.139], [-9.108, 0.196, 20.139], [-8.538, 2.792, 20.139], [-7.398, -3.884, 20.139], [-6.828, -1.288, 20.139], [-6.258, 1.308, 20.139], [-14.808, -2.03, 20.139], [-4.548, -2.771, 20.139], [-3.977, -0.175, 20.139], [-12.528, -3.513, 20.139], [-1.697, -1.659, 20.139], [-10.248, -4.997, 20.139], [-17.088, -0.546, 20.139], [-15.663, 0.01, 22.374], [-13.383, -1.473, 22.374], [-12.813, 1.123, 22.374], [-11.103, -2.957, 22.374], [-10.533, -0.361, 22.374], [-9.963, 2.236, 22.374], [-8.823, -4.44, 22.374], [-8.253, -1.844, 22.374], [-7.683, 0.752, 22.374], [-7.113, 3.348, 22.374], [-5.972, -3.328, 22.374], [-5.402, -0.732, 22.374], [-4.832, 1.865, 22.374], [-3.122, -2.215, 22.374], [-2.552, 0.381, 22.374], [-0.272, -1.102, 22.374]]}, "structure_relaxed_by_DFT": {"cell_angstrom": [[-9.12, 5.934, 0.0], [-9.12, -5.934, 0.0], [0.0, 0.0, 27.875]], "elements": ["Si", "Si", "Si", "Si", "Pt", "Pt", "Pt", "Pt", "Pt", "Pt", "Pt", "Pt", "Si", "Si", "Si", "Si", "Si", "Si", "Si", "Si", "Pt", "Pt", "Pt", "Pt", "Pt", "Pt", "Pt", "Pt", "Si", "Si", "Si", "Si", "Si", "Si", "Si", "Si", "Pt", "Pt", "Pt", "Pt", "Pt", "Pt", "Pt", "Pt", "Si", "Si", "Si", "Si", "Si", "Si", "Si", "Si", "Pt", "Pt", "Pt", "Pt", "Pt", "Pt", "Pt", "Pt", "Si", "Si", "Si", "Si", "W", "W", "W", "W", "W", "W", "W", "W", "W", "W", "W", "W", "W", "W", "W", "W", "W", "W", "W", "W", "W", "W", "W", "W", "W", "W", "W", "W", "W", "W", "W", "W", "W", "W", "W", "W", "W", "W", "W", "W", "W", "W", "W", "W", "W", "W", "W", "W", "W", "W", "W", "W", "W", "W", "W", "W", "W", "W", "W", "W", "W", "W", "W", "W"], "positions_angstrom": [[-10.449, -2.23, 5.5], [-10.449, 3.705, 5.5], [-15.008, -0.741, 5.501], [-5.888, -0.741, 5.501], [-12.626, -1.153, 5.881], [-3.506, -1.153, 5.881], [-8.067, 4.117, 5.883], [-8.067, -1.817, 5.883], [-4.966, 1.045, 6.846], [-14.086, 1.045, 6.846], [-9.526, -4.015, 6.846], [-9.526, 1.92, 6.846], [-2.42, 0.64, 6.981], [-11.54, 0.64, 6.981], [-6.98, 2.326, 6.982], [-6.98, -3.608, 6.982], [-8.96, 5.568, 7.447], [-8.96, -0.367, 7.447], [-13.519, -2.604, 7.444], [-4.399, -2.604, 7.444], [-15.451, -1.231, 8.015], [-6.331, -1.231, 8.015], [-10.893, -1.738, 8.015], [-10.893, 4.196, 8.015], [-7.828, 1.145, 8.986], [-7.828, -4.789, 8.986], [-3.268, 1.822, 8.986], [-12.389, 1.822, 8.986], [-5.278, 0.489, 9.333], [-14.399, 0.489, 9.333], [-9.838, -3.456, 9.333], [-9.838, 2.478, 9.333], [-7.282, 3.466, 9.779], [-7.165, -2.478, 9.834], [-11.813, -0.497, 9.797], [-2.667, -0.454, 9.819], [-9.188, -1.197, 10.157], [-9.263, 4.738, 10.271], [-13.828, -1.766, 10.156], [-4.6, -1.778, 10.123], [-10.69, -4.736, 11.198], [-10.698, 1.154, 11.058], [-6.158, 1.872, 11.068], [-15.153, 1.8, 11.163], [-8.038, 0.468, 11.536], [-17.255, 0.513, 11.457], [-12.746, -3.47, 11.558], [-12.616, 2.56, 11.438], [-14.578, -0.495, 12.169], [-5.491, -0.837, 13.411], [-10.007, -2.468, 12.104], [-10.09, 3.567, 12.239], [-12.179, -1.218, 12.31], [-3.133, -1.824, 13.236], [-7.551, 4.766, 13.113], [-7.395, -1.744, 12.246], [-4.759, 1.48, 13.374], [-13.28, 1.215, 13.317], [-9.226, 1.607, 13.259], [-8.866, -4.183, 13.325], [-2.456, 0.497, 13.418], [-10.486, -0.388, 13.636], [-6.975, 2.527, 13.323], [-6.324, -3.458, 13.586], [-14.451, 0.598, 15.597], [-12.172, -0.848, 15.466], [-11.507, 1.768, 15.438], [-9.812, -2.286, 15.469], [-9.205, 0.25, 15.64], [-8.658, 2.902, 15.521], [-7.587, -3.833, 15.668], [-6.989, -1.271, 15.52], [-6.412, 1.308, 15.549], [-14.944, -1.987, 15.456], [-4.679, -2.718, 15.473], [-4.094, -0.137, 15.542], [-12.631, -3.427, 15.516], [-1.794, -1.568, 15.521], [-10.369, -4.893, 15.573], [-17.241, -0.457, 15.529], [-15.81, 0.068, 17.808], [-13.525, -1.413, 17.753], [-12.951, 1.188, 17.732], [-11.243, -2.877, 17.764], [-10.688, -0.289, 17.766], [-10.1, 2.31, 17.762], [-8.976, -4.373, 17.835], [-8.405, -1.786, 17.793], [-7.815, 0.817, 17.81], [-7.237, 3.417, 17.757], [-6.097, -3.26, 17.814], [-5.537, -0.684, 17.764], [-4.963, 1.931, 17.749], [-3.244, -2.161, 17.748], [-2.698, 0.44, 17.782], [-0.403, -1.036, 17.792], [-14.377, 0.63, 20.05], [-12.096, -0.854, 20.05], [-11.526, 1.742, 20.05], [-9.816, -2.337, 20.05], [-9.246, 0.259, 20.05], [-8.676, 2.855, 20.05], [-7.536, -3.821, 20.05], [-6.966, -1.225, 20.05], [-6.396, 1.372, 20.05], [-14.947, -1.966, 20.05], [-4.686, -2.708, 20.05], [-4.116, -0.112, 20.05], [-12.666, -3.45, 20.05], [-1.836, -1.596, 20.05], [-10.386, -4.934, 20.05], [-17.227, -0.483, 20.05], [-15.802, 0.074, 22.285], [-13.522, -1.41, 22.285], [-12.952, 1.186, 22.285], [-11.242, -2.894, 22.285], [-10.672, -0.297, 22.285], [-10.102, 2.299, 22.285], [-8.962, -4.377, 22.285], [-8.392, -1.781, 22.285], [-7.822, 0.815, 22.285], [-7.252, 3.412, 22.285], [-6.111, -3.264, 22.285], [-5.541, -0.668, 22.285], [-4.971, 1.928, 22.285], [-3.261, -2.152, 22.285], [-2.691, 0.444, 22.285], [-0.411, -1.039, 22.285]]}, "notes_on_the_results": {"warnings": ["Relaxed from where they part, the two sides would give 3.83 J/m². The work to part is less, since a side lies lower when it's relaxed as it was first made.", "The ceramic itself would cleave for less than the work of adhesion, at 3.26 J/m²."]}, "run_times": ["search of a film's placings with PET-MAD (128 atoms): 174 s on 16 vCPUs (AMD EPYC).", "r²SCAN+rVV10 relaxation of a slab, 6 runs (64 to 128 atoms): 67 to 2,047 s each on 16 vCPUs (AMD EPYC, Intel Xeon)."]}